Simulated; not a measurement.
{"formula": "K4AuI3", "space_group": "Cmmm", "property": "Mössbauer parameters", "of": {"nucleus": "197Au"}, "method": {"name": "r²SCAN+rVV10", "program": "dft", "known_error": "Those of linear gold(I) were 11 to 38% too small, and those of square-planar gold(III) up to 1.9 mm/s off, most of all where the measured one is near zero."}, "notes": ["Spin–orbit coupling is left out, which can move the gradients at and beside Au and I. In our tests it moved some heavy elements' by next to nothing, and Bi's in Bi₂Se₃ by over half.", "Where the asymmetry is near 1, the signs and Vzz's axis say little.", "The line was fitted to shifts from −1.47 to +2.45 mm/s, so one outside that range may be further off.", "The remaining notes are on the crystal's structure and ground state.", "In our tests on compounds of Rh, Ir, Pd, Pt or Au with oxygen or a halogen, the gap in r²SCAN+rVV10 was typically 30 to 50% narrower than HSE06's, which may itself be too wide."], "values": {"sites": {"Au": {"isomer_shift_mm_per_s": null, "quadrupole_splitting_mm_per_s": -0.09, "Vzz_1e21_V_per_m2": -0.73, "asymmetry": 0.95, "Vzz_axis": "along a"}}}, "structure": {"cell": {"a": 9.771, "b": 13.82, "c": 4.888}, "sites": [["K", "4g", 0.2586, 0, 0], ["K", "4j", 0, 0.2546, 0.5], ["Au", "2c", 0.5, 0, 0.5], ["I", "2d", 0, 0, 0.5], ["I", "4e", 0.25, 0.25, 0]], "relaxed_in": "r²SCAN+rVV10", "starting_structure": "a calculated one from the Alexandria database"}, "ground_state": {"method": "r²SCAN+rVV10", "program": "dft", "energy_above_hull_meV_per_atom": 41, "magnetic_order": "none"}, "notes_on_the_results": {"notes": ["The parameters are for atoms at rest. Velocities are for the γ ray of 77.3 keV. The splitting has the sign of eQVzz, for the ground level's tabulated quadrupole moment Q of +547 mb (Stone, IAEA, INDC(NDS)-0833, 2021).", "At Au the isomer shift comes out as +8.28 mm/s.", "By Löwdin's projections in the DFT code, Au's d orbitals hold 9.97 electrons, and dxy + dx²−y² − (dxz + dyz)/2 − dz² is 0.00, with z along the axis of Vzz. These counts move charge from anions to cations, so they compare only between sites with like neighbours, and to about 0.03 electron. A positive imbalance makes Vzz more positive, but uneven p orbitals, which aren't counted, often outweigh it.", "The isomer shift is against a source in Pt, from the density at the nucleus by a straight line that is fitted to the measured shifts of 12 sites. It misses those by nearly a fifth of their range, so the shift isn't given as a value."]}, "run_times": {"this_property": ["r²SCAN+rVV10 single point with electric field gradients (8 atoms, 120 k-points): 18 s on 4 vCPUs (Intel Xeon).", "r²SCAN+rVV10 single point (8 atoms, 120 k-points): 35 s on 4 vCPUs (Intel Xeon).", "Together these used 3.5 vCPU-minutes."]}}